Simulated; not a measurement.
{"formula": "Ni0.5Cu0.5Nb2O6", "space_group": "Pbcn", "property": "random alloy", "of": {"alloy": "Ni1-xCuxNb2O6", "x": 0.5}, "method": {"name": "r²SCAN+U (U = 2.4 eV on Ni) on a special quasirandom cell of 108 atoms, at 0 K and without the entropy of mixing; the gap is HSE06's without spin–orbit coupling, from that cell's highest filled level to its lowest empty one", "program": "The DFT code, and icet 4.0 for the arrangement", "known_error": "In our tests on 44 magnetic insulators of 3d metals, HSE06 missed the measured gap, mostly an edge of absorption, by 0.7 eV on average, and was usually too wide."}, "notes": ["The gap is that of one small arrangement, whose outermost levels may lie on a few atoms, so it can differ in a larger cell.", "In our tests two codes' mixing energies differed by up to 1.3 meV per atom, which here would be 0.05 eV in the interaction parameter.", "r²SCAN+U can choose the wrong magnetic order for an end member, or give one to a crystal that really has none.", "The cell has only 12 shared sites, so it is a rough stand-in for a random alloy.", "The distances are means over each shared site's 6 nearest atoms.", "The formation energy is relative to fcc Cu, Ni's fitted energy, bcc Nb and O₂'s fitted energy.", "r²SCAN binds monovalent Cu in oxides too weakly against divalent Cu and the metal, by about 0.1 eV for each Cu atom in our test against measurement. So it makes Cu₂O unstable against CuO and Cu, though the real one is stable."], "structure": {"cell": {"a": 14.122, "b": 5.731, "c": 5.006}, "sites": [[{"Ni": 0.5, "Cu": 0.5}, "4c", 0, 0.1554, 0.25], ["Nb", "8d", 0.1593, 0.3187, 0.7554], ["O", "8d", 0.0779, 0.1218, 0.9244], ["O", "8d", 0.0956, 0.3924, 0.4313], ["O", "8d", 0.2448, 0.3781, 0.0871]], "relaxed_in": "r²SCAN+U", "starting_structure": "one between the relaxed NiNb2O6 and CuNb2O6, both begun in the structure of NiNb2O6, which is a measured one from the Crystallography Open Database"}, "values": {"band_gap_eV": 3.34, "mixing_energy_meV_per_atom": 2.2, "interaction_parameter_eV_per_shared_site": 0.08, "formation_energy_eV_per_atom": -2.578, "net_spin_moment_μB_per_atom": 0.17, "mean_sizes_of_spin_moments_in_atomic_spheres_μB": {"Cu": 0.71, "Ni": 1.7}, "density_g_per_cm3": 5.62, "volume_Å3_per_atom": 11.25, "volume_above_vegards_law_percent": -0.1, "mean_nearest_neighbour_distances_Å": {"Ni–O": 2.07, "Cu–O": 2.07}}, "ground_state": {"method": "r²SCAN+U", "program": "dft", "energy_above_hull_meV_per_atom": 5}, "notes_on_the_results": {"notes": ["By a learned potential, CuNb2O6 would distort in this structure and gain 9 meV per atom. Its energy and volume leave that out, while the alloy's cell was free to distort, so the mixing energy may be too low, and the departure from Vegard's law may be the distortion's.", "The cell's spins were started in the ferromagnetic order that was found for NiNb2O6, but any on Cu as they lie in CuNb2O6. No other start was tried, so a lower state may exist, and a real alloy's spins may be disordered. The mixing energy is taken from each end member's own lowest state, which for CuNb2O6 is ferromagnetic.", "The structure is the supercell's average, in NiNb2O6's symmetry, and the atoms lie up to 0.14 Å from its sites. A learned potential took the relaxation's first steps, and DFT finished it."]}, "run_times": {"this_property": ["The learned potential PET-OMat, first guess at the structure, which DFT may not use (36 atoms): 10 s on 4 vCPUs (AMD EPYC).", "r²SCAN+U single point, 5 runs (36 atoms, 24 k-points): from 15 s (light settings) to 40 s (spin-polarised, light settings) on 4 vCPUs (AMD EPYC), summing to 2.5 min.", "r²SCAN+U single point, 14 runs (spin-polarised): from 11 s (36 atoms, 24 k-points, light settings) to 77 s (36 atoms, 100 k-points) on 16 vCPUs, summing to 7.5 min.", "r²SCAN+U relaxation (36 atoms, 24 k-points, spin-polarised, 6 steps): 28 s on 16 vCPUs (Intel Xeon).", "r²SCAN+U single point with band energies (36 atoms, 100 k-points, bands at 49 k-points, spin-polarised): 2.1 min on 16 vCPUs (AMD EPYC).", "r²SCAN+U single point with band energies (36 atoms, 100 k-points, bands at 18 k-points, spin-polarised): 4 s on one H100 GPU.", "The learned potential PET-MAD, first guess at the structure, which DFT may not use (36 atoms): 11 s on 4 vCPUs (Intel Xeon).", "r²SCAN single point, 2 runs (36 atoms): 47 s (50 k-points, light settings) and 68 s (24 k-points, spin-polarised) on 4 vCPUs (Intel Xeon).", "r²SCAN single point, 19 runs (spin-polarised): from 8 s (36 atoms, 48 k-points, light settings) to 92 s (72 atoms, 30 k-points, light settings) on 16 vCPUs, summing to 14 min.", "r²SCAN relaxation (36 atoms, 50 k-points, spin-polarised, 7 steps): 21 s on 16 vCPUs (AMD EPYC).", "r²SCAN single point with band energies, 2 runs (36 atoms, 100 k-points, spin-polarised): 33 s (bands at 86 k-points) and 48 s (bands at 11 k-points) on 16 vCPUs.", "The learned potential PET-OMat, relaxations of the shaken end members, with the choice of their supercell (108 atoms): 94 s on 4 vCPUs (Intel Xeon).", "icet and the learned potential PET-OMat, search for a special quasirandom structure, and its relaxation to start DFT from (108 atoms): 83 s on 4 vCPUs (Intel Xeon).", "r²SCAN+U relaxation, unconverged (108 atoms, 24 k-points, spin-polarised, 7 steps): 40 min on 16 vCPUs (Intel Xeon).", "r²SCAN+U relaxation (108 atoms, 24 k-points, spin-polarised, 2 steps): 3.0 min on 16 vCPUs (AMD EPYC).", "r²SCAN+U single point (108 atoms, 36 k-points, spin-polarised): 11 min on 16 vCPUs (Intel Xeon).", "r²SCAN+U single point with band energies, 2 runs (108 atoms, 36 k-points, spin-polarised): 24 min (bands at 37 k-points) and 29 min (bands at 86 k-points) on 16 vCPUs (Intel Xeon).", "HSE06 single point with band energies (108 atoms, 4 k-points, bands at 1 k-point, spin-polarised): 3.6 min on 32 vCPUs (Intel Xeon).", "Together these used 38 vCPU-hours and 4 s of an H100.", "Its runs, timed or not, include those on its pure end members."]}}